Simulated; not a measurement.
{"formula": "AgAu4", "space_group": "C2/m", "property": "electric field gradients and quadrupole couplings", "method": {"name": "r²SCAN", "program": "dft", "known_error": "These runs use's own PAW data, which differ from the ground state's."}, "notes": ["The gradients are for atoms at rest. Vzz is the tensor's principal value of largest size. A coupling is the size of eQVzz/h, for the isotope's tabulated quadrupole moment Q (Stone, IAEA, INDC(NDS)-0833, 2021). A site's number counts its element's sites in the structure's order.", "Spin–orbit coupling is left out, which can move the gradients at and beside Au. In our tests it moved some heavy elements' by next to nothing, and Bi's in Bi₂Se₃ by over half.", "The remaining notes are on the crystal's structure and ground state.", "Another structure of this formula, one from Alexandria in space group I4/m, lies 5 meV per atom below the crystal."], "caution": "Some of these results are doubtful; see the notes after them.", "structure": {"cell": {"a": 9.65, "b": 2.909, "c": 7.115, "beta": 118.94}, "sites": [["Ag", "2a", 0, 0, 0], ["Au", "4i", 0.1995, 0, 0.8019], ["Au", "4i", 0.3989, 0, 0.5994]], "relaxed_in": "r²SCAN", "starting_structure": "a calculated one from the Alexandria database"}, "values": {"sites": {"Ag": {"Vzz_1e21_V_per_m2": 2.49, "asymmetry": 0.1}, "Au1": {"Vzz_1e21_V_per_m2": 2.92, "asymmetry": 0.02, "Vzz_axis": "at 41° to its shortest bond (to Ag)", "isotope": "197Au", "quadrupole_coupling_size_MHz": 38.6, "highest_NQR_line_MHz": 19.3}, "Au2": {"Vzz_1e21_V_per_m2": 2.27, "asymmetry": 0.33, "Vzz_axis": "at 49° to its shortest bond (to Au)", "isotope": "197Au", "quadrupole_coupling_size_MHz": 30.0, "highest_NQR_line_MHz": 15.3}}}, "ground_state": {"method": "r²SCAN", "program": "dft", "energy_above_hull_meV_per_atom": 9, "magnetic_order": "none"}, "notes_on_the_results": {"notes": ["At Au1, a coarser mesh of k-points changes the gradient by 6%.", "At Au2, a coarser mesh of k-points changes the gradient by 9%.", "By Löwdin's projections in the DFT code, Au1's d orbitals hold 9.79 electrons, and dxy + dx²−y² − (dxz + dyz)/2 − dz² is −0.01, with z along the axis of Vzz; Au2's d orbitals hold 9.78 electrons, and dxy + dx²−y² − (dxz + dyz)/2 − dz² is 0.00, with z along the axis of Vzz. These counts move charge from anions to cations, so they compare only between sites with like neighbours, and to about 0.03 electron. A positive imbalance makes Vzz more positive, but uneven p orbitals, which aren't counted, often outweigh it.", "The gradient at Au1 and Au2 is less sure than the known error says. Those of linear gold(I) were 11 to 38% too small, and those of square-planar gold(III) up to 1.9 mm/s off, most of all where the measured one is near zero.", "At Ag, a coarser mesh of k-points may change the gradient by up to a quarter, or by 0.04 × 10²¹ V/m² where it is small."]}, "run_times": {"this_property": ["r²SCAN single point with electric field gradients (5 atoms, 4,800 k-points): 50 s on 16 vCPUs (Intel Xeon).", "r²SCAN single point with electric field gradients on a coarser k-mesh as a check (5 atoms, 2,304 k-points): 55 s on 4 vCPUs (Intel Xeon).", "r²SCAN single point (5 atoms, 1,080 k-points): 71 s on 4 vCPUs (Intel Xeon).", "Together these used 22 vCPU-minutes."]}}